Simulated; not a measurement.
{"formula": "TaFeB3", "space_group": "Cmcm", "property": "magnetic moments under pressure", "method": {"name": "r²SCAN, from cells of slightly less and more volume with the shape and atoms relaxed, at 0 K", "program": "dft", "known_error": "In our tests of r²SCAN on three strongly magnetic metals, the net moment's fall with pressure was within 12% of the measured one in two of them, but three times too small in YFe₂, and in 29 crystals whose d ln m/d ln V was 1 or more, another meta-GGA found no magnetic order in half, and typically differed by a factor of two in the rest."}, "notes": ["The values leave out spin–orbit coupling.", "The remaining notes are on the crystal's structure and ground state.", "r²SCAN puts the magnetic metals Cr, Fe and Co too low in energy beside many of their compounds, so one that has been made can seem unstable, most of all where that element is among its competing phases.", "r²SCAN can give a metal moments that are too large, or that the real one lacks, and can choose the wrong order."], "caution": "The crystal's structure or ground state is in some doubt; see the notes after the results.", "values": {"log_moment_slope_with_log_volume": 3.68, "hydrostatic_bulk_modulus_GPa": 267}, "structure": {"cell": {"a": 3.223, "b": 17.946, "c": 3.025}, "sites": [["Ta", "4c", 0, 0.0758, 0.25], ["Fe", "4c", 0, 0.7962, 0.25], ["B", "4c", 0, 0.3721, 0.25], ["B", "4c", 0, 0.4744, 0.25], ["B", "4c", 0, 0.6807, 0.25]], "relaxed_in": "r²SCAN", "starting_structure": "a calculated one from the Open Quantum Materials Database"}, "ground_state": {"method": "r²SCAN", "program": "dft", "energy_above_hull_meV_per_atom": 37, "magnetic_order": "antiferromagnetic"}, "notes_on_the_results": {"notes": ["With 2% less and more volume (steps of 0.02 in ln V), and the shape and atoms relaxed, in the same magnetic order, the pressure changes by +5.61 and −5.07 GPa, which is a bulk modulus of 267 GPa. Each 1% of volume changes a by 0.38%, b by 0.34% and c by 0.29%.", "The integral of the spin density's size, which is 0.41 μB per atom, changes by −7.33% when squeezed and by +7.38% when stretched, so d ln m/d ln V is 3.68.", "The remaining notes are on the crystal's structure and ground state.", "In its magnetic order, a distortion shifts atoms by up to 0.01 Å, which is averaged out in the structure that is given."]}, "run_times": {"this_property": ["r²SCAN relaxation in a fixed cell, 7 runs (20 atoms, 480 k-points, spin-polarised): from 23 s to 1.8 min (both of those: 4 steps) on 16 vCPUs, summing to 6.2 min."]}}